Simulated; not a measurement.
{"formula": "Au2SbTe", "space_group": "R-3m", "property": "relaxed structure and formation energy", "method": {"name": "r²SCAN", "program": "dft", "known_error": "On compounds other than oxides and halides in our tests, it missed measured formation enthalpies by 0.06 eV per atom and volumes by 1.6% on average. Its competing phases and elements may have used any of our builds. Put on one zero, their energies agreed within 0.13 meV per atom in nine of ten, but about one magnetic run in fifty ended in another state."}, "notes": ["A learned potential took the relaxation's first steps, and DFT finished it. No distortion of lower symmetry was looked for, except any that an order of spins or orbitals brings, so the crystal may be unstable against one.", "The values with spin–orbit coupling rest on a further run, with no atom moved. All the others leave it out.", "The hull is built from a list of measured and predicted phases of these elements, in the same method. Most of those were relaxed by a learned potential and then loosely by DFT, which in a few left the potential's cell as it was.", "In our tests the cohesive energies of 22 transition metals missed by 0.4 eV per atom on average, and a compound carries its elements' errors in proportion.", "The states at the Fermi level are averaged over about 0.1 eV.", "The formation energy is relative to fcc Au, rhombohedral Sb and trigonal Te.", "Our list of phases has no other structure of this formula, so none was compared."], "values": {"formation_energy_eV_per_atom": -0.026, "energy_above_hull_meV_per_atom": 76, "cohesive_energy_eV_per_atom": 2.94, "band_gap_eV": 0.0, "states_at_fermi_level_per_eV_per_atom": 0.51, "unenhanced_sommerfeld_coefficient_mJ_per_K2_per_mol_of_atoms": 1.21, "density_g_per_cm3": 11.32, "volume_Å3_per_atom": 23.6, "magnetic_order": "none", "formation_energy_with_spin_orbit_eV_per_atom": -0.025, "band_gap_with_spin_orbit_eV": 0.0, "states_at_fermi_level_with_spin_orbit_per_eV_per_atom": 0.46, "dimensions_of_bonding": 3, "is_polar": false, "nearest_neighbours_Å": {"Au–Sb": 2.84, "Au–Te": 2.9}, "neighbours": {"Au": "3 Sb at 2.84 Å and 3 Te at 2.90 Å", "Sb": "6 Au at 2.84 Å [octahedron]", "Te": "6 Au at 2.90 Å [TeAu₆ octahedron]"}, "shortest_distances_of_other_pairs_Å": {"Au–Au": 3.97}, "lowest_mixture_of_other_formulas": [{"formula": "AuSbTe", "space_group": "C2/c", "share_of_atoms": 0.75, "formation_energy_eV_per_atom": -0.135, "structure_is_from": "OQMD"}, {"formula": "Au", "share_of_atoms": 0.25}], "energy_above_that_mixture_meV_per_atom": 76}, "structure": {"cell": {"a": 4.065, "c": 19.79}, "sites": [["Au", "6c", 0, 0, 0.2523], ["Sb", "3a", 0, 0, 0], ["Te", "3b", 0, 0, 0.5]], "relaxed_in": "r²SCAN", "before_relaxation": {"source": "a calculated one from the Alexandria database", "space_group": "R-3m", "cell": {"a": 4.15, "c": 19.485}, "sites": [["Au", "6c", 0, 0, 0.252], ["Sb", "3a", 0, 0, 0], ["Te", "3b", 0, 0, 0.5]]}}, "notes_on_the_results": {"notes": ["Through its 3 Te, Au shares edges with 3 Au, and corners with 9 Au (Au–Te–Au 89 to 180°). That count leaves out Sb.", "No lower state came from starting with parallel or opposed spins."]}, "run_times": {"relaxation_and_ground_state": ["The learned potential PET-MAD, first guess at the structure, which DFT may not use (4 atoms): 13 s on 4 vCPUs (AMD EPYC).", "r²SCAN single point, 6 runs: from 5 s (4 atoms, 108 k-points, spin-polarised) to 10 s (8 atoms, 196 k-points, spin-polarised, light settings) on 4 vCPUs (AMD EPYC), summing to 44 s.", "r²SCAN single point, 2 runs (8 atoms, 196 k-points, spin-polarised, light settings): 10 s each on 16 vCPUs (AMD EPYC).", "r²SCAN relaxation (4 atoms, 500 k-points, 4 steps): 9 s on 4 vCPUs (AMD EPYC).", "r²SCAN relaxation (4 atoms, 2,560 k-points, 4 steps): 11 s on 16 vCPUs (AMD EPYC).", "r²SCAN single point with band energies (4 atoms, 500 k-points, bands at 213 k-points): 8 s on 4 vCPUs (AMD EPYC).", "r²SCAN single point with density of states (4 atoms, 1,372 k-points): 12 s on 4 vCPUs (AMD EPYC).", "r²SCAN+SOC single point with density of states (4 atoms, 1,372 k-points): 17 s on 16 vCPUs (AMD EPYC).", "Together these used 19 vCPU-minutes."]}}